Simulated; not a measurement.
{"formula": "Bi6CrO12", "space_group": "R-3", "property": "electric field gradients and quadrupole couplings", "method": {"name": "r²SCAN", "program": "dft", "known_error": "In our tests on 74 crystals, 83 quadrupole couplings of various elements lay typically 10% from the measured ones, and within 25% four times in five, though small ones can be far off."}, "notes": ["The gradients are for atoms at rest. Vzz is the tensor's principal value of largest size. A coupling is the size of eQVzz/h, for the isotope's tabulated quadrupole moment Q (Stone, IAEA, INDC(NDS)-0833, 2021, and for Bi arXiv:2503.19488). A site's number counts its element's sites in the structure's order. The gradients are calculated with harder PAW data than usual, which can change the gradients at elements other than Bi by about a tenth.", "Spin–orbit coupling is left out, which can move the gradients at and beside Bi. In our tests it moved some heavy elements' by next to nothing, and Bi's in Bi₂Se₃ by over half."], "values": {"sites": {"Bi": {"Vzz_1e21_V_per_m2": -24.6, "asymmetry": 0.73, "Vzz_axis": "at 55° to its shortest bond (to O)", "isotope": "209Bi", "quadrupole_coupling_size_MHz": 251, "highest_NQR_line_MHz": 40.0}, "Cr": {"Vzz_1e21_V_per_m2": 0.46, "asymmetry": 0.0, "isotope": "53Cr", "quadrupole_coupling_size_MHz": 1.68, "highest_NQR_line_MHz": 0.84}, "O1": {"Vzz_1e21_V_per_m2": -5.89, "asymmetry": 0.77, "isotope": "17O", "quadrupole_coupling_size_MHz": 3.65, "highest_NQR_line_MHz": 1.0}, "O2": {"Vzz_1e21_V_per_m2": 5.37, "asymmetry": 0.41, "isotope": "17O", "quadrupole_coupling_size_MHz": 3.33, "highest_NQR_line_MHz": 0.968}}}, "structure": {"cell": {"a": 10.224, "c": 9.238}, "sites": [["Bi", "18f", 0.05, 0.244, 0.6621], ["Cr", "3a", 0, 0, 0], ["O", "18f", 0.0412, 0.2043, 0.3882], ["O", "18f", 0.0413, 0.1669, 0.8878]], "relaxed_in": "r²SCAN", "starting_structure": "a calculated one from the Alexandria database"}, "ground_state": {"method": "r²SCAN", "program": "dft", "energy_above_hull_meV_per_atom": 141, "magnetic_order": "none"}, "notes_on_the_results": {"notes": ["By Löwdin's projections, Bi's p orbital along the axis of Vzz holds 0.62 electrons, and the two across it 0.53 each on average. These counts move charge from anions to cations, so they compare only between sites with like neighbours, and to about 0.03 electron. In our tests an imbalance of under 0.2 electron followed the gradient poorly.", "The remaining notes are on the crystal's structure and ground state.", "At its size, the gap in r²SCAN is typically 20 to 40% too narrow, by our tests, and can be under half the real one."]}, "run_times": {"this_property": ["r²SCAN single point with electric field gradients (19 atoms, 160 k-points, 800 eV cutoff): 19 s on 16 vCPUs (AMD EPYC).", "r²SCAN single point (19 atoms, 160 k-points): 10 s on 16 vCPUs (AMD EPYC).", "Together these used 7.7 vCPU-minutes."]}}